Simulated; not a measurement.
{"formula": "CsRbAuCl", "space_group": "R3m", "property": "electric field gradients and quadrupole couplings", "method": {"name": "r²SCAN+rVV10", "program": "dft", "known_error": "These runs use's own PAW data, which differ from the ground state's."}, "notes": ["The gradients are for atoms at rest. Vzz is the tensor's principal value of largest size. A coupling is the size of eQVzz/h, for the isotope's tabulated quadrupole moment Q (Stone, IAEA, INDC(NDS)-0833, 2021).", "Spin–orbit coupling is left out, which can move the gradients at and beside Au. In our tests it moved some heavy elements' by next to nothing, and Bi's in Bi₂Se₃ by over half.", "The remaining notes are on the crystal's structure and ground state.", "In our tests on compounds of Rh, Ir, Pd, Pt or Au with oxygen or a halogen, the gap in r²SCAN+rVV10 was typically 30 to 50% narrower than HSE06's, which may itself be too wide."], "values": {"sites": {"Cs": {"Vzz_1e21_V_per_m2": -2.86, "asymmetry": 0.0, "isotope": "133Cs", "quadrupole_coupling_size_MHz": 0.237, "highest_NQR_line_MHz": 0.051}, "Rb": {"Vzz_1e21_V_per_m2": 0.56, "asymmetry": 0.0, "isotope": "87Rb", "quadrupole_coupling_size_MHz": 1.81, "highest_NQR_line_MHz": 0.906}, "Au": {"Vzz_1e21_V_per_m2": 1.85, "asymmetry": 0.0, "Vzz_axis": "along c", "isotope": "197Au", "quadrupole_coupling_size_MHz": 24.5, "highest_NQR_line_MHz": 12.2}, "Cl": {"Vzz_1e21_V_per_m2": -0.195, "asymmetry": 0.0, "isotope": "35Cl", "quadrupole_coupling_size_MHz": 0.386, "highest_NQR_line_MHz": 0.193}}}, "structure": {"cell": {"a": 4.799, "c": 24.282}, "sites": [["Cs", "3a", 0, 0, 0], ["Rb", "3a", 0, 0, 0.4914], ["Au", "3a", 0, 0, 0.2424], ["Cl", "3a", 0, 0, 0.7514]], "relaxed_in": "r²SCAN+rVV10", "starting_structure": "a calculated one from the Alexandria database"}, "ground_state": {"method": "r²SCAN+rVV10", "program": "dft", "energy_above_hull_meV_per_atom": 73, "magnetic_order": "none"}, "notes_on_the_results": {"notes": ["By Löwdin's projections in the DFT code, Au's d orbitals hold 9.89 electrons, and dxy + dx²−y² − (dxz + dyz)/2 − dz² is 0.00, with z along the axis of Vzz. These counts move charge from anions to cations, so they compare only between sites with like neighbours, and to about 0.03 electron. A positive imbalance makes Vzz more positive, but uneven p orbitals, which aren't counted, often outweigh it.", "The gradient at Au is less sure than the known error says. Those of linear gold(I) were 11 to 38% too small, and those of square-planar gold(III) up to 1.9 mm/s off, most of all where the measured one is near zero."]}, "run_times": {"this_property": ["r²SCAN+rVV10 single point with electric field gradients (4 atoms, 256 k-points): 11 s on 4 vCPUs (Intel Xeon).", "r²SCAN+rVV10 single point (4 atoms, 256 k-points): 21 s on 4 vCPUs (Intel Xeon).", "Together these used 2.1 vCPU-minutes."]}}